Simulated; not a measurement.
{"formula": "MnHfF6", "space_group": "C2/m", "property": "effective masses", "method": {"name": "r²SCAN+U+rVV10 without spin–orbit coupling or phonons, as the bare bands' conductivity masses, averaged over each edge's carriers at 300 K", "program": "The DFT code and BoltzTraP2 26.3.1", "known_error": "We have no test on magnets, whose masses depend strongly on the functional and the U."}, "notes": ["A carrier's mass is the harmonic mean over directions.", "The distance to the next band is the least at one k-point, among the states within 0.1 eV of the edge.", "A density-of-states mass is that of one band with both spins which would hold as many carriers.", "The moments are held in their order, which a real crystal may have lost at 300 K. Another order, even of nearly the same energy, can halve or double a heavy mass.", "Values are capped at 50 mₑ. A heavier mass is only rough, and the interpolation's noise can make it far too light.", "These masses can depend strongly on the U, and with the same U two codes differed by a quarter in one of our tests. Real carriers in such a crystal may hop as small polarons, which are left out.", "Coordinates of k are in the reciprocal axes of the conventional cell.", "The remaining notes are on the crystal's structure and ground state.", "In our tests on five chlorides and bromides, the gap in r²SCAN with a U was up to 1.5 eV too narrow. We have tested no fluoride, whose gap may be several eV too narrow.", "r²SCAN+U+rVV10 can choose the wrong magnetic order, or give one to a crystal that really has none."], "caution": "The crystal's structure or ground state is in some doubt; see the notes after the results.", "values": {"electron_mass_mₑ": 0.68, "electron_masses_by_direction_mₑ": {"at 2° from [101]": 0.59, "at 2° from [10−1]": 0.65, "along b": 0.84}, "electron_mass_within_layers_mₑ": 0.62, "electron_density_of_states_mass_mₑ": 0.42, "effective_density_of_conduction_states_at_300_K_per_cm3": 6.8e+18, "conduction_bottom_at": "Γ", "distance_to_the_next_conduction_band_of_its_spin_eV": 0.97, "distance_to_the_conduction_bottom_of_the_other_spin_eV": 0.3, "hole_mass_mₑ": 2.2, "hole_masses_by_direction_mₑ": {"along [10−1]": 0.9, "along [101]": 3.7, "along b": "over 50"}, "hole_mass_within_layers_mₑ": 1.4, "hole_density_of_states_mass_mₑ": 5.1, "effective_density_of_valence_states_at_300_K_per_cm3": 2.9e+20, "valence_top_at": "zone-boundary point k = (0, 0, 0.5)", "distance_to_the_next_valence_band_of_its_spin_eV": 0.31, "distance_to_the_valence_top_of_the_other_spin_eV": 2.78}, "structure": {"cell": {"a": 5.224, "b": 8.192, "c": 5.22, "beta": 101.99}, "sites": [["Mn", "2a", 0, 0, 0], ["Hf", "2d", 0, 0.5, 0.5], ["F", "4i", 0.25, 0, 0.7418], ["F", "8j", 0.2319, 0.3424, 0.7375]], "relaxed_in": "r²SCAN+U+rVV10 (U = 1.7 eV on Mn)", "starting_structure": "a calculated one from the Alexandria database"}, "ground_state": {"method": "r²SCAN+U+rVV10", "program": "dft", "energy_above_hull_meV_per_atom": 86, "magnetic_order": "ferromagnetic", "kind_of_order_is_decided_in_this_method": false}, "notes_on_the_results": {"notes": ["Holes, whose edge lies at the zone-boundary point k = (0, 0, 0.5): 0.90 mₑ along [10−1], 3.74 along [101] and 180 along b, with a harmonic mean of 2.17. Within the layers the mass runs from 0.90 mₑ along [10−1] to 3.74 along [101], with a harmonic mean of 1.45. Their density-of-states mass, that of one band with both spins which would hold as many carriers as all their valleys do, is 5.13 mₑ. At the edge's own wavevector, the next band of its spin lies 0.43 eV lower. Among the states within 0.1 eV of the edge, that vertical distance falls to about 0.31 eV. The other spin's edge lies about 2.78 eV lower.", "The remaining notes are on the crystal's structure and ground state.", "Another structure of this formula, one from the Materials Project in space group Fm-3m, lies 50 meV per atom below the crystal.", "The magnetic order is undecided, since the lowest states are too close to rank with confidence.", "The gap depends on the order: in r²SCAN+U+rVV10 and on the same k-points, another state, with opposed spins and no net moment, has a gap that is 0.38 eV wider."]}, "run_times": {"this_property": ["r²SCAN+U+rVV10 single point with band energies, 5 runs (8 atoms, 392 k-points, spin-polarised): from 10 s (bands at 138 k-points) to 30 s (bands at 320 k-points) on 16 vCPUs, summing to 86 s.", "BoltzTraP2, band interpolation and Boltzmann transport (8 atoms, 4 bands, 662 irreducible k-points): 10 s on 4 vCPUs (AMD EPYC).", "Together these used 24 vCPU-minutes."]}}